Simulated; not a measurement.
{"series": "The Al adatom on CuAl (space group C2/m)", "what_changes": "the face", "about": "These values are gathered from the members' own records, and the series may have further members that aren't given here. A pair of members is compared in the methods that have both. The methods disagree on it if two put it in opposite orders, each by more than any stated margin, and it's otherwise too close to tell if one is within that margin. Signs are counted likewise. A percentage is null where the mean size is within the margin. Agreement between methods doesn't show that they're right.", "quantities": [{"quantity": "its migration barrier in the easiest direction, in eV", "methods_and_checks": ["Plane-wave DFT, on the structures of each member's meta-GGA, which began from a learned potential's search. PBEsol and RPBE are single points. A migration barrier is the highest saddle of the lowest route found on which the defect advances without end, over the lowest form that has the same atoms, which needn't lie on that route. The faces are bare and relaxed, and are ideal cuts unless a note says otherwise. A plane's energy here is the mean of an ideal cut's two sides, so a single face of another plane can be lower. This method missed its lab check. The main method differed from 11 measured barriers of a metal's own adatom, on faces of Al, Cu, Ir, Rh and W, by 22% on average (9 too high), and gave no value for 1 more. Our limit for passing is 20%. Vacancies, formation energies and compounds' faces are unchecked."], "members": [{"member": "(001)", "note": "Its cell has 90 sites.", "r²SCAN": 0.47, "PBEsol": 0.46, "RPBE": 0.42}, {"member": "(100)", "note": "Its cell has 76 sites. In r²SCAN the Cu vacancy on (100) forms for under 0.15 eV, so in equilibrium this face wouldn't stay as it was cut.", "r²SCAN": 0.31, "PBEsol": 0.35, "RPBE": 0.21}, {"member": "(11-1)", "note": "Its cell has 81 sites. Its face's top atoms have shifted, to a form that DFT puts under the ideal cut. We chose this cut among ideal ones. In r²SCAN the Al adatom on (11-1) forms for under 0.15 eV, so in equilibrium this face wouldn't stay in this form. In r²SCAN the Cu vacancy on (11-1) forms for under 0.15 eV, so in equilibrium this face wouldn't stay in this form.", "r²SCAN": 0.79, "PBEsol": 0.75, "RPBE": 0.69}, {"member": "(11-1), in a rearranged cut", "note": "Its cell has 78 sites. In r²SCAN the Al adatom on (11-1) rests at 0 K as Al vacancy and 2 × Al adatom, which is 0.34 eV lower, and its barrier counts from there. From the route's own lowest form its barrier is 0.54 eV in r²SCAN. Its face's top atoms have shifted, to a form that DFT puts under the ideal cut. On the potential it also had a lower form that was too wide, deep or tangled to be followed. In r²SCAN the Al adatom on (11-1) forms for under 0.15 eV, so in equilibrium this face wouldn't stay in this form. In r²SCAN the Cu vacancy on (11-1) forms for under 0.15 eV, so in equilibrium this face wouldn't stay in this form.", "r²SCAN": 0.88, "PBEsol": 0.72, "RPBE": 0.73}, {"member": "(110)", "note": "Its cell has 72 sites. In r²SCAN the Al adatom on (110) forms for under 0.15 eV, so in equilibrium this face wouldn't stay as it was cut. In r²SCAN the Cu vacancy on (110) forms for under 0.15 eV, so in equilibrium this face wouldn't stay as it was cut.", "r²SCAN": 0.58, "PBEsol": 0.52, "RPBE": 0.47}, {"member": "(20-1)", "note": "Its cell has 80 sites. We chose this cut among ideal ones. In r²SCAN the Al adatom on (20-1) forms for under 0.15 eV, so in equilibrium this face wouldn't stay as it was cut. In r²SCAN the Cu vacancy on (20-1) forms for under 0.15 eV, so in equilibrium this face wouldn't stay as it was cut.", "r²SCAN": 0.73, "PBEsol": 0.64, "RPBE": 0.65}, {"member": "(20-1), in a rearranged cut", "note": "Its cell has 75 sites. Its face's top atoms have shifted, to a form that DFT puts under the ideal cut. In r²SCAN the Cu vacancy on (20-1) forms for under 0.15 eV, so in equilibrium this face wouldn't stay in this form.", "r²SCAN": 0.48, "PBEsol": 0.41, "RPBE": 0.43}], "agreement": {"margin": 0.05, "all methods": {"on_each_member's_sign": {"agree": 7, "disagree": 0}, "on_each_pair's_order": {"agree": 16, "disagree": 0, "too_close_to_tell": 5}}, "PBEsol against r²SCAN": {"on_each_member's_sign": {"agree": 7, "disagree": 0}, "on_each_pair's_order": {"agree": 19, "disagree": 0, "too_close_to_tell": 2}, "mean_difference": -0.0557, "mean_absolute_difference_as_percent_of_the_mean_size": 11.1, "mean_absolute_difference_in_changes_between_members_as_percent_of_their_mean_size": 30.4}, "RPBE against r²SCAN": {"on_each_member's_sign": {"agree": 7, "disagree": 0}, "on_each_pair's_order": {"agree": 16, "disagree": 0, "too_close_to_tell": 5}, "mean_difference": -0.0914, "mean_absolute_difference_as_percent_of_the_mean_size": 15.1, "mean_absolute_difference_in_changes_between_members_as_percent_of_their_mean_size": 16.9}}}, {"quantity": "its activation energy in the easiest direction, with its effective formation from the bulk at the exact composition, in eV", "methods_and_checks": ["Plane-wave DFT, on the structures of each member's meta-GGA, which began from a learned potential's search. PBEsol and RPBE are single points. A migration barrier is the highest saddle of the lowest route found on which the defect advances without end, over the lowest form that has the same atoms, which needn't lie on that route. The faces are bare and relaxed, and are ideal cuts unless a note says otherwise. A plane's energy here is the mean of an ideal cut's two sides, so a single face of another plane can be lower. This method missed its lab check. The main method differed from 11 measured barriers of a metal's own adatom, on faces of Al, Cu, Ir, Rh and W, by 22% on average (9 too high), and gave no value for 1 more. Our limit for passing is 20%. Vacancies, formation energies and compounds' faces are unchecked."], "members": [{"member": "(001)", "note": "Its cell has 90 sites.", "r²SCAN": 0.91, "PBEsol": 0.87, "RPBE": 0.71}, {"member": "(100)", "note": "Its cell has 76 sites. In r²SCAN the Cu vacancy on (100) forms for under 0.15 eV, so in equilibrium this face wouldn't stay as it was cut.", "r²SCAN": 0.71, "PBEsol": 0.66, "RPBE": 0.58}, {"member": "(20-1), in a rearranged cut", "note": "Its cell has 75 sites. Its face's top atoms have shifted, to a form that DFT puts under the ideal cut. In r²SCAN the Cu vacancy on (20-1) forms for under 0.15 eV, so in equilibrium this face wouldn't stay in this form.", "r²SCAN": 0.83, "PBEsol": 0.73, "RPBE": 0.65}], "agreement": {"margin": 0.05, "all methods": {"on_each_member's_sign": {"agree": 3, "disagree": 0}, "on_each_pair's_order": {"agree": 3, "disagree": 0}}, "PBEsol against r²SCAN": {"on_each_member's_sign": {"agree": 3, "disagree": 0}, "on_each_pair's_order": {"agree": 3, "disagree": 0}, "mean_difference": -0.0633, "mean_absolute_difference_as_percent_of_the_mean_size": 7.8, "mean_absolute_difference_in_changes_between_members_as_percent_of_their_mean_size": 30.0}, "RPBE against r²SCAN": {"on_each_member's_sign": {"agree": 3, "disagree": 0}, "on_each_pair's_order": {"agree": 3, "disagree": 0}, "mean_difference": -0.17, "mean_absolute_difference_as_percent_of_the_mean_size": 20.8, "mean_absolute_difference_in_changes_between_members_as_percent_of_their_mean_size": 35.0}}}]}